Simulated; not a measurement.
{"formula": "Zr4AuInC2", "space_group": "P-6m2", "property": "plasma frequency and Fermi velocity", "method": {"name": "r²SCAN", "program": "The DFT code and BoltzTraP2 26.3.1", "known_error": "In our tests on 28 metals, its plasma frequencies missed the measured ones by 13% in the median and were mostly too high, most of all in the magnets Fe and FeSn, at 1.7 and 2.6 times the measured."}, "notes": ["BoltzTraP2 interpolated the bands from 300 irreducible k-points. The sums over the Fermi surface are at 300 K, without spin–orbit coupling. The plasma frequency is Drude's, unscreened. All electrons are taken to have one mean free path λ, which isn't calculated. Correlations that make electrons heavier are left out.", "These are the figures of the magnetic order that is given, and can change much with that order."], "caution": "The crystal's structure or ground state is in some doubt; see the notes after the results.", "structure": {"cell": {"a": 3.35, "c": 14.584}, "sites": [["Zr", "2g", 0, 0, 0.3274], ["Zr", "2h", "1/3", "2/3", 0.1541], ["Au", "1a", 0, 0, 0], ["In", "1d", "1/3", "2/3", 0.5], ["C", "2i", "2/3", "1/3", 0.2426]], "relaxed_in": "r²SCAN", "starting_structure": "a calculated one from the Open Quantum Materials Database"}, "values": {"plasma_frequency_eV": 3.42, "rms_fermi_velocity_1e5_m_per_s": 4.16, "resistivity_times_mean_free_path_1e-16_ohm_m2": 20.1, "lowest_plasma_frequency_eV": 1.59, "highest_plasma_frequency_eV": 4.04, "resistivity_times_mean_free_path_along_best_axis_1e-16_ohm_m2": 15.0, "resistivity_times_mean_free_path_along_worst_axis_1e-16_ohm_m2": 64.2, "spin_polarisation_of_current_percent": 5}, "ground_state": {"method": "r²SCAN", "program": "dft", "energy_above_hull_meV_per_atom": 51, "magnetic_order": "ferromagnetic", "kind_of_order_is_decided_in_this_method": false}, "notes_on_the_results": {"notes": ["The plasma frequency is 4.04 eV in the ab plane and 1.59 along c, with a root mean square of 3.42.", "The resistivity times λ is 15.0 × 10⁻¹⁶ Ω m² in the ab plane and 64.2 along c, with a harmonic mean of 20.1.", "The mean plasma frequency is 2.48 eV for the majority spin and 2.36 eV for the minority spin, which add in squares. In these sums the two spins have 0.28 and 0.18 states per eV and atom, with root-mean-square velocities of 3.86 and 4.59 × 10⁵ m/s. With one relaxation time, the current's spin polarisation is 5%, in favour of the majority spin.", "The remaining notes are on the crystal's structure and ground state.", "The magnetic order is undecided, since the lowest states are too close to rank with confidence. DFT often gives a metal weak moments that the real one lacks, so this one's may not be real."]}, "run_times": {"this_property": ["r²SCAN single point with band energies, 5 runs (8 atoms, 900 k-points, spin-polarised): from 24 s (bands at 300 k-points) to 37 s (bands at 320 k-points) on 16 vCPUs (AMD EPYC), summing to 2.5 min.", "BoltzTraP2, band interpolation and Boltzmann transport, 3 runs (8 atoms, 10 bands): from 5 s (72 irreducible k-points) to 7 s (300 irreducible k-points) on 4 vCPUs, summing to 19 s.", "Together these used 42 vCPU-minutes."]}}